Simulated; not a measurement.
{"formula": "Sr2IrGa7", "space_group": "P-4m2", "property": "orbital make-up of the electronic states", "method": {"name": "r²SCAN, with Löwdin's projections of the states", "program": "our DFT code", "known_error": "In our tests on 61 crystals, our DFT code and VASP agreed within 0.05 eV on a centre and 1 point on a share nine times in ten, but another choice of orbitals often changes a share by 10 to 60% of itself, and typically moves a centre by 0.1 eV, or by 0.3 for an early metal's d and 0.7 for a metal's p."}, "notes": ["Our DFT code projects the states on free atoms' orbitals, made orthogonal by Löwdin's method, and our own script averages over energy, so counts and shares are approximate.", "A shell's centre is the mean energy of the middle 80% of its filled states, over all its element's atoms, and its marks are the means around their 10% and 90% points. Its count includes its share of the bonds, so a formally empty shell has one too.", "Energies are from the Fermi level, and states are counted down to −12 eV, or −17 for Ga 4s and Ga 4p. A shell may have gaps between its marks, so its centre is a mean and needn't be a level. Weight in a distant band can pull a mark far out, and the centre too.", "Densities of states are of both spins, and are converged to about 5%, except beside narrow peaks and in dips. Those at the Fermi level are averaged over about 0.1 eV, so beside a steep edge they take in its tail.", "The rest of the states lies in shells that aren't named, such as most elements' outer s, or in no orbital, as between the atoms. Most metals' empty p shells aren't projected on, so their neighbours' counts and shares take in part of that weight.", "The empty d shell of Sr is projected on for the shares, and not for the counts.", "The d shell of Sr is wide enough to take in part of the neighbours' states, so its weight at the Fermi level can be too high.", "These states are calculated without spin–orbit coupling, which would split Ir 5d."], "values": {"filled_shells": {"Ir 5d": {"electrons_per_atom": 8.2, "centre_eV": -2.27, "lower_mark_eV": -4.1, "upper_mark_eV": -0.7}, "Ga 4s": {"electrons_per_atom": 1.1, "centre_eV": -6.75, "lower_mark_eV": -9.8, "upper_mark_eV": -2.3}, "Ga 4p": {"electrons_per_atom": 2.3, "centre_eV": -3.36, "lower_mark_eV": -8.0, "upper_mark_eV": -0.6}}, "states_at_the_fermi_level_per_eV_per_atom": 0.42, "mean_states_per_eV_per_atom_in_ranges_from_the_fermi_level": {"−1.5 to 0 eV": 0.43, "−0.3 to 0 eV": 0.5, "0 to 0.3 eV": 0.36, "0 to 1.5 eV": 0.28}, "shares_at_the_fermi_level_percent": {"Ga 4p": 47, "Ir 5d": 22, "Sr 4d": 17, "Ga 4s": 9, "the rest": 5}, "states_at_the_fermi_level_per_eV_per_atom_of_its_element": {"Sr 4d": 0.34, "Ir 5d": 0.91, "Ga 4s": 0.056, "Ga 4p": 0.28}}, "structure": {"cell": {"a": 4.292, "c": 10.919}, "sites": [["Sr", "2g", 0, 0.5, 0.2462], ["Ir", "1a", 0, 0, 0], ["Ga", "1b", 0.5, 0.5, 0], ["Ga", "1c", 0.5, 0.5, 0.5], ["Ga", "1d", 0, 0, 0.5], ["Ga", "2g", 0, 0.5, 0.6365], ["Ga", "2g", 0, 0.5, 0.8736]], "relaxed_in": "r²SCAN", "starting_structure": "a calculated one from the Alexandria database"}, "ground_state": {"method": "r²SCAN", "program": "our DFT code", "energy_above_hull_meV_per_atom": 82, "magnetic_order": "none"}, "notes_on_the_results": {"notes": ["Within 1.5 eV of the Fermi level the density of states, per eV and atom and averaged over about 0.1 eV, is highest (0.61) at −0.30 eV. Within 1.5 eV of the Fermi level it is lowest (0.17) at +1.40 eV."]}, "run_times": {"this_property": ["Our DFT code, r²SCAN single point with density of states, 2 runs (10 atoms, 256 k-points, 1,350-point k-mesh for the density of states): 23 to 28 s each on 16 vCPUs (AMD EPYC).", "Of these, the runs added for the analysis of the shells (methods run: r²SCAN) used 6.1 vCPU-minutes.", "Of these, the runs added for the analysis of the Fermi level (methods run: r²SCAN) used 7.5 vCPU-minutes.", "A calculation may also rest on runs that weren't added for it."]}}